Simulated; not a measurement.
{"series": "A free film of a compound in the phase monoclinic (P2₁/c) with (001) faces, 6 layers of cations thick, in a 2×1 cell, at its crystal's own lattice, bare, doped with 1 × (1 Si for the host's cation) in the cell", "what_changes": "the compound", "about": "These values are gathered from the members' own records, and the series may have further members that aren't given here. A pair of members is compared in the methods that have both. The methods disagree on it if two put it in opposite orders, each by more than any stated margin, and it's otherwise too close to tell if one is within that margin. Signs are counted likewise. A percentage is null where the mean size is within the margin. Agreement between methods doesn't show that they're right.", "quantities": [{"quantity": "the segregation energy from the second to the top layer, in eV for each atom of the first-named dopant", "methods_and_checks": ["Single points, in VASP unless another code is named, on r²SCAN+rVV10 structures that the learned potential PET-MAD searched, at 0 K with static nuclei. One-shot HSE06 is HSE06's energy and levels on r²SCAN+rVV10's orbitals, without self-consistency. Each member is in the lowest form that was found to keep its phase and its dopants' depth, and their sites in those needn't be alike. r²SCAN+rVV10's segregation energies, against 4 estimated from annealed surfaces (Y in ZrO2 and Al2O3, Ca in MgO and Mg in Al2O3): 143% off on average (our mark is 50%), and 3 are too large in size; 4 of 4 have the right sign. This missed our marks. Their trends across dopants, and the solution energies, are unchecked. A search with twice the effort, from another seed, found a lower form, by over 0.05 eV a cell, in 3 of 35 of the dopants' depths that keep their phase. The largest gain was 1.05 eV a cell, or 70% of their mean solution energy."], "members": [{"member": "HfO2", "note": "Its record lists doubts.", "r²SCAN+rVV10": -1.762, "r²SCAN": -1.77, "PBEsol": -1.725, "LDA": -1.857, "one-shot HSE06": -1.838}, {"member": "ZrO2", "note": "Its record lists doubts.", "r²SCAN+rVV10": -1.443, "r²SCAN": -1.458, "PBEsol": -1.512, "LDA": -1.655, "one-shot HSE06": -1.625}, {"member": "Hf0.5Zr0.5O2", "note": "Its record lists doubts.", "r²SCAN+rVV10": -1.615, "r²SCAN": -1.618, "PBEsol": -1.617, "LDA": -1.753, "one-shot HSE06": -1.724}], "agreement": {"margin": 0.03, "all methods": {"on_each_member's_sign": {"agree": 3, "disagree": 0}, "on_each_pair's_order": {"agree": 3, "disagree": 0}}, "r²SCAN against r²SCAN+rVV10": {"on_each_member's_sign": {"agree": 3, "disagree": 0}, "on_each_pair's_order": {"agree": 3, "disagree": 0}, "mean_difference": -0.00867, "mean_absolute_difference_as_percent_of_the_mean_size": 0.5, "mean_absolute_difference_in_changes_between_members_as_percent_of_their_mean_size": 3.8}, "PBEsol against r²SCAN+rVV10": {"on_each_member's_sign": {"agree": 3, "disagree": 0}, "on_each_pair's_order": {"agree": 3, "disagree": 0}, "mean_difference": -0.0113, "mean_absolute_difference_as_percent_of_the_mean_size": 2.2, "mean_absolute_difference_in_changes_between_members_as_percent_of_their_mean_size": 33.2}, "LDA against r²SCAN+rVV10": {"on_each_member's_sign": {"agree": 3, "disagree": 0}, "on_each_pair's_order": {"agree": 3, "disagree": 0}, "mean_difference": -0.148, "mean_absolute_difference_as_percent_of_the_mean_size": 9.2, "mean_absolute_difference_in_changes_between_members_as_percent_of_their_mean_size": 36.7}, "one-shot HSE06 against r²SCAN+rVV10": {"on_each_member's_sign": {"agree": 3, "disagree": 0}, "on_each_pair's_order": {"agree": 3, "disagree": 0}, "mean_difference": -0.122, "mean_absolute_difference_as_percent_of_the_mean_size": 7.6, "mean_absolute_difference_in_changes_between_members_as_percent_of_their_mean_size": 33.2}}}, {"quantity": "the solution energy in the top layer, against the dopants' and the host's own compounds, in eV for each atom of the first-named dopant", "methods_and_checks": ["Single points, in VASP unless another code is named, on r²SCAN+rVV10 structures that the learned potential PET-MAD searched, at 0 K with static nuclei. One-shot HSE06 is HSE06's energy and levels on r²SCAN+rVV10's orbitals, without self-consistency. Each member is in the lowest form that was found to keep its phase and its dopants' depth, and their sites in those needn't be alike. r²SCAN+rVV10's segregation energies, against 4 estimated from annealed surfaces (Y in ZrO2 and Al2O3, Ca in MgO and Mg in Al2O3): 143% off on average (our mark is 50%), and 3 are too large in size; 4 of 4 have the right sign. This missed our marks. Their trends across dopants, and the solution energies, are unchecked. A search with twice the effort, from another seed, found a lower form, by over 0.05 eV a cell, in 3 of 35 of the dopants' depths that keep their phase. The largest gain was 1.05 eV a cell, or 70% of their mean solution energy."], "members": [{"member": "HfO2", "note": "Its record lists doubts.", "r²SCAN+rVV10": -0.893, "r²SCAN": -0.794, "PBEsol": -0.888, "LDA": -1.042, "one-shot HSE06": -0.786}, {"member": "ZrO2", "note": "Its record lists doubts.", "r²SCAN+rVV10": -0.764, "r²SCAN": -0.671, "PBEsol": -0.702, "LDA": -0.86, "one-shot HSE06": -0.639}, {"member": "Hf0.5Zr0.5O2", "note": "Its record lists doubts.", "r²SCAN+rVV10": -0.932, "r²SCAN": -0.818, "PBEsol": -0.952, "LDA": -1.134, "one-shot HSE06": -0.832}], "agreement": {"margin": 0.03, "all methods": {"on_each_member's_sign": {"agree": 3, "disagree": 0}, "on_each_pair's_order": {"agree": 2, "disagree": 0, "too_close_to_tell": 1}}, "r²SCAN against r²SCAN+rVV10": {"on_each_member's_sign": {"agree": 3, "disagree": 0}, "on_each_pair's_order": {"agree": 2, "disagree": 0, "too_close_to_tell": 1}, "mean_difference": 0.102, "mean_absolute_difference_as_percent_of_the_mean_size": 11.8, "mean_absolute_difference_in_changes_between_members_as_percent_of_their_mean_size": 12.5}, "PBEsol against r²SCAN+rVV10": {"on_each_member's_sign": {"agree": 3, "disagree": 0}, "on_each_pair's_order": {"agree": 3, "disagree": 0}, "mean_difference": 0.0157, "mean_absolute_difference_as_percent_of_the_mean_size": 3.4, "mean_absolute_difference_in_changes_between_members_as_percent_of_their_mean_size": 48.8}, "LDA against r²SCAN+rVV10": {"on_each_member's_sign": {"agree": 3, "disagree": 0}, "on_each_pair's_order": {"agree": 3, "disagree": 0}, "mean_difference": -0.149, "mean_absolute_difference_as_percent_of_the_mean_size": 17.3, "mean_absolute_difference_in_changes_between_members_as_percent_of_their_mean_size": 63.1}, "one-shot HSE06 against r²SCAN+rVV10": {"on_each_member's_sign": {"agree": 3, "disagree": 0}, "on_each_pair's_order": {"agree": 3, "disagree": 0}, "mean_difference": 0.111, "mean_absolute_difference_as_percent_of_the_mean_size": 12.8, "mean_absolute_difference_in_changes_between_members_as_percent_of_their_mean_size": 14.9}}}, {"quantity": "the segregation energy from the middle to the top layer, in eV for each atom of the first-named dopant", "methods_and_checks": ["Single points, in VASP unless another code is named, on r²SCAN+rVV10 structures that the learned potential PET-MAD searched, at 0 K with static nuclei. One-shot HSE06 is HSE06's energy and levels on r²SCAN+rVV10's orbitals, without self-consistency. Each member is in the lowest form that was found to keep its phase and its dopants' depth, and their sites in those needn't be alike. r²SCAN+rVV10's segregation energies, against 4 estimated from annealed surfaces (Y in ZrO2 and Al2O3, Ca in MgO and Mg in Al2O3): 143% off on average (our mark is 50%), and 3 are too large in size; 4 of 4 have the right sign. This missed our marks. Their trends across dopants, and the solution energies, are unchecked. A search with twice the effort, from another seed, found a lower form, by over 0.05 eV a cell, in 3 of 35 of the dopants' depths that keep their phase. The largest gain was 1.05 eV a cell, or 70% of their mean solution energy."], "members": [{"member": "ZrO2", "note": "Its record lists doubts.", "r²SCAN+rVV10": -1.845, "r²SCAN": -1.931, "PBEsol": -1.958, "LDA": -2.038, "one-shot HSE06": -2.196}, {"member": "Hf0.5Zr0.5O2", "note": "Its record lists doubts.", "r²SCAN+rVV10": -2.005, "r²SCAN": -2.048, "PBEsol": -2.209, "LDA": -2.385, "one-shot HSE06": -2.347}], "agreement": {"margin": 0.03, "all methods": {"on_each_member's_sign": {"agree": 2, "disagree": 0}, "on_each_pair's_order": {"agree": 1, "disagree": 0}}, "r²SCAN against r²SCAN+rVV10": {"on_each_member's_sign": {"agree": 2, "disagree": 0}, "on_each_pair's_order": {"agree": 1, "disagree": 0}, "mean_difference": -0.0645, "mean_absolute_difference_as_percent_of_the_mean_size": 3.4, "mean_absolute_difference_in_changes_between_members_as_percent_of_their_mean_size": 26.9}, "PBEsol against r²SCAN+rVV10": {"on_each_member's_sign": {"agree": 2, "disagree": 0}, "on_each_pair's_order": {"agree": 1, "disagree": 0}, "mean_difference": -0.159, "mean_absolute_difference_as_percent_of_the_mean_size": 8.2, "mean_absolute_difference_in_changes_between_members_as_percent_of_their_mean_size": 56.9}, "LDA against r²SCAN+rVV10": {"on_each_member's_sign": {"agree": 2, "disagree": 0}, "on_each_pair's_order": {"agree": 1, "disagree": 0}, "mean_difference": -0.286, "mean_absolute_difference_as_percent_of_the_mean_size": 14.9, "mean_absolute_difference_in_changes_between_members_as_percent_of_their_mean_size": 116.9}, "one-shot HSE06 against r²SCAN+rVV10": {"on_each_member's_sign": {"agree": 2, "disagree": 0}, "on_each_pair's_order": {"agree": 1, "disagree": 0}, "mean_difference": -0.347, "mean_absolute_difference_as_percent_of_the_mean_size": 18.0, "mean_absolute_difference_in_changes_between_members_as_percent_of_their_mean_size": 5.6}}}, {"quantity": "the segregation energy from the middle to the second layer, in eV for each atom of the first-named dopant", "methods_and_checks": ["Single points, in VASP unless another code is named, on r²SCAN+rVV10 structures that the learned potential PET-MAD searched, at 0 K with static nuclei. One-shot HSE06 is HSE06's energy and levels on r²SCAN+rVV10's orbitals, without self-consistency. Each member is in the lowest form that was found to keep its phase and its dopants' depth, and their sites in those needn't be alike. r²SCAN+rVV10's segregation energies, against 4 estimated from annealed surfaces (Y in ZrO2 and Al2O3, Ca in MgO and Mg in Al2O3): 143% off on average (our mark is 50%), and 3 are too large in size; 4 of 4 have the right sign. This missed our marks. Their trends across dopants, and the solution energies, are unchecked. A search with twice the effort, from another seed, found a lower form, by over 0.05 eV a cell, in 3 of 35 of the dopants' depths that keep their phase. The largest gain was 1.05 eV a cell, or 70% of their mean solution energy."], "members": [{"member": "ZrO2", "note": "Its record lists doubts.", "r²SCAN+rVV10": -0.403, "r²SCAN": -0.473, "PBEsol": -0.445, "LDA": -0.384, "one-shot HSE06": -0.572}, {"member": "Hf0.5Zr0.5O2", "note": "Its record lists doubts.", "r²SCAN+rVV10": -0.391, "r²SCAN": -0.43, "PBEsol": -0.592, "LDA": -0.631, "one-shot HSE06": -0.623}], "agreement": {"margin": 0.03, "all methods": {"on_each_member's_sign": {"agree": 2, "disagree": 0}, "on_each_pair's_order": {"agree": 0, "disagree": 1}}, "r²SCAN against r²SCAN+rVV10": {"on_each_member's_sign": {"agree": 2, "disagree": 0}, "on_each_pair's_order": {"agree": 0, "disagree": 0, "too_close_to_tell": 1}, "mean_difference": -0.0545, "mean_absolute_difference_as_percent_of_the_mean_size": 13.7, "mean_absolute_difference_in_changes_between_members_as_percent_of_their_mean_size": null}, "PBEsol against r²SCAN+rVV10": {"on_each_member's_sign": {"agree": 2, "disagree": 0}, "on_each_pair's_order": {"agree": 0, "disagree": 0, "too_close_to_tell": 1}, "mean_difference": -0.121, "mean_absolute_difference_as_percent_of_the_mean_size": 30.6, "mean_absolute_difference_in_changes_between_members_as_percent_of_their_mean_size": null}, "LDA against r²SCAN+rVV10": {"on_each_member's_sign": {"agree": 2, "disagree": 0}, "on_each_pair's_order": {"agree": 0, "disagree": 0, "too_close_to_tell": 1}, "mean_difference": -0.11, "mean_absolute_difference_as_percent_of_the_mean_size": 32.6, "mean_absolute_difference_in_changes_between_members_as_percent_of_their_mean_size": null}, "one-shot HSE06 against r²SCAN+rVV10": {"on_each_member's_sign": {"agree": 2, "disagree": 0}, "on_each_pair's_order": {"agree": 0, "disagree": 0, "too_close_to_tell": 1}, "mean_difference": -0.2, "mean_absolute_difference_as_percent_of_the_mean_size": 50.5, "mean_absolute_difference_in_changes_between_members_as_percent_of_their_mean_size": null}}}, {"quantity": "the solution energy in the middle, against the dopants' and the host's own compounds, in eV for each atom of the first-named dopant", "methods_and_checks": ["Single points, in VASP unless another code is named, on r²SCAN+rVV10 structures that the learned potential PET-MAD searched, at 0 K with static nuclei. One-shot HSE06 is HSE06's energy and levels on r²SCAN+rVV10's orbitals, without self-consistency. Each member is in the lowest form that was found to keep its phase and its dopants' depth, and their sites in those needn't be alike. r²SCAN+rVV10's segregation energies, against 4 estimated from annealed surfaces (Y in ZrO2 and Al2O3, Ca in MgO and Mg in Al2O3): 143% off on average (our mark is 50%), and 3 are too large in size; 4 of 4 have the right sign. This missed our marks. Their trends across dopants, and the solution energies, are unchecked. A search with twice the effort, from another seed, found a lower form, by over 0.05 eV a cell, in 3 of 35 of the dopants' depths that keep their phase. The largest gain was 1.05 eV a cell, or 70% of their mean solution energy."], "members": [{"member": "ZrO2", "note": "Its record lists doubts.", "r²SCAN+rVV10": 1.081, "r²SCAN": 1.26, "PBEsol": 1.256, "LDA": 1.178, "one-shot HSE06": 1.557}, {"member": "Hf0.5Zr0.5O2", "note": "Its record lists doubts.", "r²SCAN+rVV10": 1.073, "r²SCAN": 1.23, "PBEsol": 1.257, "LDA": 1.25, "one-shot HSE06": 1.514}], "agreement": {"margin": 0.03, "all methods": {"on_each_member's_sign": {"agree": 2, "disagree": 0}, "on_each_pair's_order": {"agree": 0, "disagree": 1}}, "r²SCAN against r²SCAN+rVV10": {"on_each_member's_sign": {"agree": 2, "disagree": 0}, "on_each_pair's_order": {"agree": 0, "disagree": 0, "too_close_to_tell": 1}, "mean_difference": 0.168, "mean_absolute_difference_as_percent_of_the_mean_size": 15.6, "mean_absolute_difference_in_changes_between_members_as_percent_of_their_mean_size": null}, "PBEsol against r²SCAN+rVV10": {"on_each_member's_sign": {"agree": 2, "disagree": 0}, "on_each_pair's_order": {"agree": 0, "disagree": 0, "too_close_to_tell": 1}, "mean_difference": 0.179, "mean_absolute_difference_as_percent_of_the_mean_size": 16.7, "mean_absolute_difference_in_changes_between_members_as_percent_of_their_mean_size": null}, "LDA against r²SCAN+rVV10": {"on_each_member's_sign": {"agree": 2, "disagree": 0}, "on_each_pair's_order": {"agree": 0, "disagree": 0, "too_close_to_tell": 1}, "mean_difference": 0.137, "mean_absolute_difference_as_percent_of_the_mean_size": 12.7, "mean_absolute_difference_in_changes_between_members_as_percent_of_their_mean_size": null}, "one-shot HSE06 against r²SCAN+rVV10": {"on_each_member's_sign": {"agree": 2, "disagree": 0}, "on_each_pair's_order": {"agree": 0, "disagree": 0, "too_close_to_tell": 1}, "mean_difference": 0.459, "mean_absolute_difference_as_percent_of_the_mean_size": 42.6, "mean_absolute_difference_in_changes_between_members_as_percent_of_their_mean_size": null}}}]}